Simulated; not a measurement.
{"formula": "GdAuSn", "space_group": "P6_3mc", "property": "Mössbauer parameters", "of": {"nucleus": "155Gd"}, "method": {"name": "r²SCAN", "program": "dft", "known_error": "In our tests its isomer shifts missed 17 measured ones by 0.02 mm/s on average, of a range of 0.7."}, "notes": ["The parameters are for atoms at rest. Velocities are for the γ ray of 86.5 keV. The coupling is eQVzz, for the ground level's tabulated quadrupole moment Q of +1270 mb (Stone, IAEA, INDC(NDS)-0833, 2021).", "The isomer shift is against a source in SmPd₃, from the density at the nucleus by a straight line that is fitted to the measured shifts of 17 sites. Thirteen of those sites are in closely related silicides, and none is in an oxide. In our tests on three metals, Vzz was 0.4 to 1.6 times the measured one.", "Spin–orbit coupling is left out, which can move the gradients at and beside Gd, Au and Sn. In our tests it moved some heavy elements' by next to nothing, and Bi's in Bi₂Se₃ by over half.", "The gradients are those of the magnetic state, whose order, uneven filling of the orbitals or slight distortion can give a site a gradient or an asymmetry that the structure's symmetry forbids.", "The remaining notes are on the crystal's structure and ground state.", "A real form can lie above another if it is made at high pressure or temperature. DFT can also misrank two forms, as r²SCAN puts rutile above anatase, and hcp Co above bcc.", "r²SCAN can choose the wrong magnetic order in a metal."], "caution": "Some of these results are doubtful; see the notes after them.", "structure": {"cell": {"a": 4.7, "c": 7.505}, "sites": [["Gd", "2a", 0, 0, 0], ["Au", "2b", "1/3", "2/3", 0.1755], ["Sn", "2b", "1/3", "2/3", 0.7754]], "relaxed_in": "r²SCAN", "starting_structure": "a calculated one from the Materials Project"}, "values": {"sites": {"Gd": {"isomer_shift_mm_per_s": 0.52, "quadrupole_coupling_mm_per_s": 0.08, "Vzz_1e21_V_per_m2": 0.171, "asymmetry": 0.18, "Vzz_axis": "at 58° to its shortest bond (to Au)"}}}, "ground_state": {"method": "r²SCAN", "program": "dft", "energy_above_hull_meV_per_atom": 33, "magnetic_order": "antiferromagnetic"}, "notes_on_the_results": {"notes": ["At Gd, a coarser mesh of k-points changes the quadrupole coupling by 0.01 mm/s.", "No hyperfine field is given, since in our tests at Eu and Gd its contact part was 3 to 8 times the whole measured field.", "The remaining notes are on the crystal's structure and ground state.", "The crystal lies 33 meV per atom above another structure of this formula, one from the Materials Project in space group F-43m.", "A non-collinear magnetic order, of which none was calculated, is likely to be lower."]}, "run_times": {"this_property": ["r²SCAN single point with electric field gradients, 2 runs (12 atoms, spin-polarised): 47 s (320 k-points) and 90 s (700 k-points) on 16 vCPUs (AMD EPYC)."]}}